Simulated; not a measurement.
{"formula": "Sc2TaPt9", "space_group": "P4/mmm", "property": "relaxed structure and formation energy", "method": {"name": "r²SCAN", "program": "our DFT code", "known_error": "On alloys and other crystals with few anions or none in our tests, it missed measured formation enthalpies by 0.05 eV per atom and volumes by 1.5% on average. Its competing phases and elements may have used any of our builds. Put on one zero, their energies agreed within 0.13 meV per atom in nine of ten, but about one magnetic run in fifty ended in another state."}, "notes": ["A learned potential took the relaxation's first steps, and DFT finished it. No distortion of lower symmetry was looked for, except any that an order of spins or orbitals brings, so the crystal may be unstable against one.", "The values with spin–orbit coupling rest on a further run, with no atom moved. All the others leave it out. In our tests on six compounds, our DFT code and VASP differed by 0.01 eV per atom on average in the coupling's effect on the formation energy.", "The hull is built from a list of measured and predicted phases of these elements, in the same method. Most of those were relaxed by a learned potential and then loosely by DFT, which in a few left the potential's cell as it was.", "In our tests the cohesive energies of 22 transition metals missed by 0.4 eV per atom on average, and a compound carries its elements' errors in proportion.", "The states at the Fermi level are averaged over about 0.1 eV.", "A label such as Pt1 counts that element's sites, in the structure's order.", "The formation energy is relative to hcp Sc (ferromagnetic in r²SCAN, unlike the real metal; the moments lower that metal by about 40 meV per Sc atom), bcc Ta and fcc Pt.", "Our list of phases has no other structure of this formula, so none was compared."], "values": {"formation_energy_eV_per_atom": -1.023, "energy_above_hull_meV_per_atom": 0, "cohesive_energy_eV_per_atom": 6.62, "band_gap_eV": 0.0, "states_at_fermi_level_per_eV_per_atom": 0.32, "unenhanced_sommerfeld_coefficient_mJ_per_K2_per_mol_of_atoms": 0.75, "density_g_per_cm3": 17.84, "volume_Å3_per_atom": 15.72, "magnetic_order": "none", "formation_energy_with_spin_orbit_eV_per_atom": -0.996, "band_gap_with_spin_orbit_eV": 0.0, "states_at_fermi_level_with_spin_orbit_per_eV_per_atom": 0.33, "dimensions_of_bonding": 3, "is_polar": false, "nearest_neighbours_Å": {"Pt–Pt": 2.77, "Ta–Pt": 2.77, "Sc–Pt": 2.78}, "neighbours": {"Sc": "12 Pt (4 at 2.78, 4 at 2.81 and 4 at 2.89 Å) [cuboctahedron]", "Ta": "12 Pt (8 at 2.77 and 4 at 2.81 Å) [cuboctahedron]", "Pt1": "8 Pt at 2.77 Å and 4 Ta at 2.81 Å [cuboctahedron]", "Pt2": "4 Sc at 2.78 Å and 8 Pt (4 at 2.81 and 4 at 2.83 Å) [cuboctahedron]", "Pt3": "4 Sc at 2.81 Å and 8 Pt (4 at 2.83 and 4 at 2.84 Å) [cuboctahedron]", "Pt4": "2 Ta at 2.77 Å, 8 Pt (2 at 2.77, 4 at 2.81 and 2 at 2.84 Å) and 2 Sc at 2.89 Å [cuboctahedron]"}, "shortest_distances_of_other_pairs_Å": {"Sc–Sc": 3.88, "Ta–Ta": 3.98}, "lowest_mixture_of_other_formulas": [{"formula": "Sc3TaPt12", "space_group": "P4/mmm", "share_of_atoms": 0.889, "formation_energy_eV_per_atom": -1.047, "structure_is_by_analogy": true}, {"formula": "TaPt3", "space_group": "P2_1/m", "share_of_atoms": 0.111, "formation_energy_eV_per_atom": -0.769, "structure_is_from": "the Materials Project"}], "energy_above_that_mixture_meV_per_atom": -7}, "structure": {"cell": {"a": 3.978, "c": 11.92}, "sites": [["Sc", "2g", 0, 0, 0.3372], ["Ta", "1a", 0, 0, 0], ["Pt", "1c", 0.5, 0.5, 0], ["Pt", "2e", 0, 0.5, 0.5], ["Pt", "2h", 0.5, 0.5, 0.3309], ["Pt", "4i", 0, 0.5, 0.1613]], "relaxed_in": "r²SCAN", "before_relaxation": {"source": "a calculated one from the Alexandria database", "space_group": "P4/mmm", "cell": {"a": 4.008, "c": 12.01}, "sites": [["Sc", "2g", 0, 0, 0.3375], ["Ta", "1a", 0, 0, 0], ["Pt", "1c", 0.5, 0.5, 0], ["Pt", "2e", 0, 0.5, 0.5], ["Pt", "2h", 0.5, 0.5, 0.331], ["Pt", "4i", 0, 0.5, 0.1614]]}}, "notes_on_the_results": {"notes": ["The relaxed crystal is itself among the listed phases, one from Alexandria.", "No lower state came from starting with parallel spins."]}, "run_times": {"relaxation_and_ground_state": ["The learned potential PET-MAD, first guess at the structure, which DFT may not use (12 atoms): 12 s on 4 vCPUs (AMD EPYC).", "Our DFT code, r²SCAN single point, 5 runs (12 atoms): from 9 s (243 k-points, light settings) to 22 s (486 k-points) on 4 vCPUs (AMD EPYC), summing to 81 s.", "Our DFT code, r²SCAN relaxation (12 atoms, 196 k-points, 4 steps): 10 s on 16 vCPUs (AMD EPYC).", "Our DFT code, r²SCAN single point with band energies (12 atoms, 256 k-points, bands at 126 k-points): 10 s on 16 vCPUs (AMD EPYC).", "Our DFT code, r²SCAN single point with density of states (12 atoms, 150 k-points, 1,200-point k-mesh for the density of states): 13 s on 16 vCPUs (AMD EPYC).", "Our DFT code, r²SCAN+SOC single point with density of states (12 atoms, 150 k-points, 1,200-point k-mesh for the density of states): 32 s on 16 vCPUs (AMD EPYC).", "Together these used 24 vCPU-minutes."]}}